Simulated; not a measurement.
{"series": "C on the Si site of 4H-SiC in a stack of SiO₂ on the polar faces of 4H-SiC (model 3), by its depth at interface 2, the C face, (000-1), of 4H-SiC under SiO₂", "what_changes": "its depth, and with it the local bonds and strain, and the potential of any built-in field, which in a glass is an accident of this small cell", "about": "These values are gathered from the members' own records, and the series may have further members that aren't given here. A pair of members is compared in the methods that have both. The methods disagree on it if two put it in opposite orders, each by more than any stated margin, and it's otherwise too close to tell if one is within that margin. Signs are counted likewise. A percentage is null where the mean size is within the margin. Agreement between methods doesn't show that they're right.", "quantities": [{"quantity": "the formation energy of charge 0, in eV, with atoms exchanged with their elements", "methods_and_checks": ["Plane-wave PAW DFT, with waves that fade out about a cutoff of 510 eV and end at 561, the one k-point (¼, ¼, ¼) and 0.01 eV of Gaussian smearing. The meta-GGA r²SCAN and the screened hybrid HSE06 each relaxed all the atoms, at a fixed lattice. Each cell is a periodic stack of 200 to 350 atoms or so, and a charge's images are corrected for in a model of layered dielectrics. Each charge has the lowest form that a search found near that site with the charge kept at the defect. Where a level lies outside the stack's gap, one of its charges is only metastable, and may lie several eV over a form that gives its carrier to the bands. A layer's band edges are calculated apart, in the same functional on a k-mesh, and lined up by the potential at its inner atoms. They are the bulk material's, and lack a thin layer's confinement, though a monolayer's are those of the lone sheet. A crystal's have r²SCAN's shift from spin–orbit coupling, which nothing else has, and a glass's lie in the tails of its bands. Against 10 measured levels of dangling bonds at Si and SiC under SiO₂, HSE06 was 0.58 eV off on average (28% of the gap). That failed our check, as it did no better between like cases than predicting no change. On Si its +1/0 levels were on average 0.31 eV too low (28%), and its 0/−1 levels 0.13 eV too high (12%). On SiC those of a C adatom over a second-layer C, which may not be the measured centre, were 2.01 eV too high (62%). On the hollow site, which was tried afterwards, its +1/0 level was 0.43 eV too low (13%), and its 0/−1 level 0.92 eV too high (28%). Against 46 measured levels of main-group defects in bulk crystals, placed in the middle of such stacks' channels, HSE06 gave a value for 43, and was 0.13 eV off on average (7% of the gap). That missed our marks, but beat predicting no change between like cases. Against 24 measured levels of transition metals placed likewise, HSE06 was 0.18 eV off on average (13% of the gap). That passed our check. Against 9 measured levels in insulators, which are less surely assigned, HSE06 gave a value for 7, and was 0.54 eV off on average (8% of the insulator's calculated gap), mostly too low. That missed our marks, but beat predicting no change between like cases. Against 36 measured valence offsets at insulators, HSE06 was 0.73 eV off on average (36% of their size), mostly too low. That missed our marks, but beat predicting no change between like cases. HSE06's isotropic hyperfine couplings were a median of 22% from 9 measured ones. That missed our marks, but beat predicting no change between like cases."], "members": [{"member": "1.6 Å into the 4H-SiC from interface 2, the C face, (000-1), of 4H-SiC under SiO₂ (at Si16, which was bonded to four C)", "note": "In HSE06 these atoms have left their sites in the clean stack, by up to 1.9 Å: in charge −2, O235. The energies and levels of such a charge include that rearrangement.", "HSE06": 1.68, "HISS": 1.86, "r²SCAN": 1.76}, {"member": "3.8 Å into the 4H-SiC from interface 2, the C face, (000-1), of 4H-SiC under SiO₂ (at Si48, which was bonded to four C)", "HSE06": 3.94, "HISS": 4.29, "r²SCAN": 3.99}, {"member": "6.4 Å into the 4H-SiC from interface 2, the C face, (000-1), of 4H-SiC under SiO₂ (at Si76, which was bonded to four C)", "HSE06": 3.97, "HISS": 4.33, "r²SCAN": 4.01}], "agreement": {"margin": 0.05, "all methods": {"on_each_member's_sign": {"agree": 3, "disagree": 0}, "on_each_pair's_order": {"agree": 2, "disagree": 0, "too_close_to_tell": 1}}, "HISS against HSE06": {"on_each_member's_sign": {"agree": 3, "disagree": 0}, "on_each_pair's_order": {"agree": 2, "disagree": 0, "too_close_to_tell": 1}, "mean_difference": 0.297, "mean_absolute_difference_as_percent_of_the_mean_size": 9.3, "mean_absolute_difference_in_changes_between_members_as_percent_of_their_mean_size": 7.9}, "r²SCAN against HSE06": {"on_each_member's_sign": {"agree": 3, "disagree": 0}, "on_each_pair's_order": {"agree": 2, "disagree": 0, "too_close_to_tell": 1}, "mean_difference": 0.0567, "mean_absolute_difference_as_percent_of_the_mean_size": 1.8, "mean_absolute_difference_in_changes_between_members_as_percent_of_their_mean_size": 1.7}}}]}